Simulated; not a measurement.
{"formula": "Sr2OsO5", "space_group": "Pnma", "property": "magnetic ground state among collinear orders", "method": {"name": "r²SCAN", "program": "dft", "known_error": "On insulators without a U in our tests, it told rightly whether a magnet has a net moment or is an antiferromagnet in 124 of 135, missed measured ordered moments by 0.4 μB on average, and gave an order to 9 of 22 that really have none. Its competing phases and elements may have used one too. Put on one zero, their energies agreed within 0.13 meV per atom in nine of ten, but about one magnetic run in fifty ended in another state."}, "notes": ["The moments are spins alone, and a site's is that within a sphere whose radius is about 0.4 of its atom's shortest bond. That holds only a third to three quarters of a 4d or 5d ion's spin.", "A label such as O1 counts that element's sites, in the structure's order.", "The values with spin–orbit coupling rest on a further run, with no atom moved and the spins started along c. All the others leave it out.", "The ground state's band edges weren't searched for again with spin–orbit coupling, so its gap with that may be too wide. The ground state's two gaps alone don't show whether spin–orbit coupling has inverted the bands.", "The magnetic orders were compared without spin–orbit coupling, which is strong on Os, and can change which is lowest."], "caution": "Some of these results are doubtful; see the notes after them.", "structure": {"cell": {"a": 7.198, "b": 5.419, "c": 11.087}, "sites": [["Sr", "4c", 0.0121, 0.25, 0.219], ["Sr", "4c", 0.3396, 0.25, 0.9169], ["Os", "4c", 0.3253, 0.25, 0.561], ["O", "4a", 0, 0, 0], ["O", "4c", 0.2151, 0.25, 0.3969], ["O", "4c", 0.4618, 0.25, 0.7064], ["O", "8d", 0.1678, 0.0019, 0.611]], "relaxed_in": "r²SCAN", "starting_structure": "a calculated one from the Materials Cloud three-dimensional crystals database, as copied in the data set Massive Atomic Diversity"}, "values": {"magnetic_order": "antiferromagnetic", "kind_of_order_is_decided_in_this_method": true, "net_moment_μB_per_formula_unit": 0.0, "site_moments_μB": {"Os": [0.69, -0.69], "O1": [0.06, -0.06, 0.0], "O2": [0.11, -0.11], "O3": [0.15, -0.15], "O4": [0.15, -0.15, 0.06, -0.06]}, "with_spin_orbit": {"sizes_of_spin_moments_μB": {"Os": 0.65, "O": {"from": 0.0, "to": 0.14}}}, "without_it_on_the_same_k_points": {"sizes_of_spin_moments_μB": {"Os": 0.69, "O": {"from": 0.0, "to": 0.15}}}, "list_of_orders": [{"order": "the ground state's order (spins opposed in half of the Os–Os pairs at 3.96 Å and half at 5.51 Å)", "energy_meV_per_magnetic_atom": -38}, {"order": "spins opposed in half of the Os–Os pairs at 3.96 Å and none at 5.51 Å", "energy_meV_per_magnetic_atom": -33}, {"order": "spins opposed in half of the Os–Os pairs at 3.96 Å and all at 5.51 Å", "energy_meV_per_magnetic_atom": -32}, {"order": "spins opposed in all of the Os–Os pairs at 3.96 Å and half at 5.51 Å", "energy_meV_per_magnetic_atom": -1.0}, {"order": "parallel spins", "energy_meV_per_magnetic_atom": 0}]}, "ground_state": {"method": "r²SCAN", "program": "dft", "energy_above_hull_meV_per_atom": 18}, "notes_on_the_results": {"notes": ["By their coarse meshes of k-points, the list's energies can be several meV off.", "The crystal lies 18 meV per atom above another structure of this formula, one from our own calculations in space group C2/m.", "Spins are opposed in half of the Os–Os pairs at 3.94 Å and in all at 5.42 Å. The pairs that O bridges at over 140° are Os–O–Os at 3.94 Å (180°), half opposed.", "This is the lowest state found from 11 collinear starts. The list's distances and energies, per Os, are from rougher runs with fewer k-points, on the structure relaxed from parallel spins. With the two compared states relaxed and with the full k-points, this state lies 57 meV per Os below parallel spins. The list leaves out further states, from +2.6 up.", "In its magnetic order, a distortion strains the crystal by up to 0.2% and shifts atoms by up to 0.06 Å, which is averaged out in the structure that is given. Before that averaging, Os has 6 O at 1.83 to 1.99 Å.", "Without a U, the gap in r²SCAN of a compound with moments on an open d shell can be several times too narrow."]}}